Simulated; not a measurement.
{"formula": "La2ZrRh4Ge3", "space_group": "P-4m2", "property": "electric field gradients and quadrupole couplings", "method": {"name": "r²SCAN", "program": "dft", "known_error": "In our tests on 74 crystals, 83 quadrupole couplings of various elements lay typically 10% from the measured ones, and within 25% four times in five, though small ones can be far off."}, "notes": ["The gradients are for atoms at rest. Vzz is the tensor's principal value of largest size. A coupling is the size of eQVzz/h, for the isotope's tabulated quadrupole moment Q (Stone, IAEA, INDC(NDS)-0833, 2021). A site's number counts its element's sites in the structure's order."], "caution": "Some of these results are doubtful; see the notes after them.", "structure": {"cell": {"a": 4.203, "c": 10.912}, "sites": [["La", "2g", 0, 0.5, 0.2631], ["Zr", "1a", 0, 0, 0], ["Rh", "1c", 0.5, 0.5, 0.5], ["Rh", "1d", 0, 0, 0.5], ["Rh", "2g", 0, 0.5, 0.8524], ["Ge", "1b", 0.5, 0.5, 0], ["Ge", "2g", 0, 0.5, 0.6216]], "relaxed_in": "r²SCAN", "starting_structure": "a calculated one from the Alexandria database"}, "values": {"sites": {"La": {"Vzz_1e21_V_per_m2": 6.19, "asymmetry": 0.34, "Vzz_axis": "along c", "isotope": "139La", "quadrupole_coupling_size_MHz": 30.8, "highest_NQR_line_MHz": 6.53}, "Zr": {"Vzz_1e21_V_per_m2": 7.08, "asymmetry": 0.0, "isotope": "91Zr", "quadrupole_coupling_size_MHz": 30.1, "highest_NQR_line_MHz": 9.04}, "Rh1": {"Vzz_1e21_V_per_m2": 1.99, "asymmetry": 0.0}, "Rh2": {"Vzz_1e21_V_per_m2": 0.74, "asymmetry": 0.0}, "Rh3": {"Vzz_1e21_V_per_m2": 17.5, "asymmetry": 0.24}, "Ge1": {"Vzz_1e21_V_per_m2": 2.88, "asymmetry": 0.0, "isotope": "73Ge", "quadrupole_coupling_size_MHz": 13.7, "highest_NQR_line_MHz": 2.28}, "Ge2": {"Vzz_1e21_V_per_m2": -4.44, "asymmetry": 0.16, "isotope": "73Ge", "quadrupole_coupling_size_MHz": 21.0, "highest_NQR_line_MHz": 3.5}}}, "ground_state": {"method": "r²SCAN", "program": "dft", "energy_above_hull_meV_per_atom": 9, "magnetic_order": "none"}, "notes_on_the_results": {"notes": ["At Zr, Rh1, Rh2, Rh3, Ge1 and Ge2, a coarser mesh of k-points may change the gradient by up to a quarter, or by 0.04 × 10²¹ V/m² where it is small."]}, "run_times": {"this_property": ["r²SCAN single point with electric field gradients (10 atoms, 1,960 k-points): 27 s on 16 vCPUs (AMD EPYC).", "r²SCAN single point with electric field gradients (10 atoms, 968 k-points): 71 s on 4 vCPUs (AMD EPYC).", "Together these used 12 vCPU-minutes."]}}